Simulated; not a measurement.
{"formula": "Ba2MgZnSb4", "space_group": "I-4m2", "property": "Bader charges", "method": {"name": "r²SCAN+rVV10, with Bader's analysis of the density", "program": "our DFT code", "known_error": "In our tests on over 100 crystals, our DFT code's and VASP's mean charges of an element differed by 0.01 e in the median, and by about 0.3 e at most, in perchlorates, where our DFT code's match a calculation with all the electrons."}, "notes": ["Sites are numbered by element in the order of the structure's list, and are given only where an element's atoms differ by 0.05 e or more.", "A Bader charge is not an oxidation state: in a salt it's usually smaller, and in an alloy it also counts how the atoms share the space.", "Our own script averages the atoms' charges, and gives any maximum of the density on a bond between two like atoms of a non-metal or metalloid to those atoms.", "Electrons between the atoms, as in an electride, count as an atom's unless the density has a maximum there.", "The values leave out spin–orbit coupling."], "values": {"mean_charges_e": {"Ba": 1.28, "Mg": 1.58, "Zn": 0.18, "Sb": -1.08}, "charges_of_unlike_sites_e": {"Sb1": -1.56, "Sb2": -0.6}, "mean_basin_volumes_Å3": {"Ba": 28.6, "Mg": 6.8, "Zn": 19.1, "Sb": 40.9}}, "structure": {"cell": {"a": 4.476, "c": 24.607}, "sites": [["Ba", "4e", 0, 0, 0.1125], ["Mg", "2c", 0, 0.5, 0.25], ["Zn", "2d", 0, 0.5, 0.75], ["Sb", "4e", 0, 0, 0.319], ["Sb", "4f", 0, 0.5, 0.5003]], "relaxed_in": "r²SCAN+rVV10", "starting_structure": "a calculated one from the Open Quantum Materials Database"}, "ground_state": {"method": "r²SCAN+rVV10", "program": "our DFT code", "energy_above_hull_meV_per_atom": 4, "magnetic_order": "none"}, "notes_on_the_results": {"notes": ["The remaining notes are on the crystal's structure and ground state.", "Spin–orbit coupling takes the ground state's density of states at the Fermi level from 0.12 to 0.01 per eV per atom."]}, "run_times": {"this_property": ["Our DFT code, r²SCAN+rVV10 single point with Bader charges (8 atoms, 400 k-points): 34 s on 4 vCPUs (AMD EPYC)."]}}